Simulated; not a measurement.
{"formula": "TiGeO4", "space_group": "P2_1/c", "property": "lattice thermal conductivity", "of": {"temperature_K": 600}, "method": {"name": "the phonons' Boltzmann equation with three-phonon, four-phonon and isotope scattering, and wave-like tunnelling between branches, on forces from r²SCAN", "program": "The DFT code, phono3py 4.13 and FourPhonon 1.3, with our own scripts for the force constants", "known_error": "In our tests near 300 K, some in PBEsol, crystals that were too anharmonic for this method or had imaginary modes came out at 0.3 to 4 times the measured value."}, "notes": ["The crystal is taken as perfectly ordered, and any mixing of its elements on one kind of site, as in a solid solution, would usually lower the conductivity, and greatly if their masses differ widely.", "Wavevectors q are in the reciprocal axes of the conventional cell.", "The remaining notes are on the crystal's structure and ground state.", "The gap in r²SCAN is typically 20 to 30% too narrow, by our tests."], "caution": "Some of these results are doubtful; see the notes after them.", "values": {"conductivity_W_per_m_K": null}, "structure": {"cell": {"a": 5.373, "b": 4.492, "c": 5.347, "beta": 113.47}, "sites": [["Ti", "2a", 0, 0, 0], ["Ge", "2d", 0.5, 0, 0.5], ["O", "4e", 0.1603, 0.1864, 0.3554], ["O", "4e", 0.3534, 0.7023, 0.6571]], "relaxed_in": "r²SCAN", "starting_structure": "a calculated one from the Alexandria database"}, "ground_state": {"method": "r²SCAN", "program": "dft", "energy_above_hull_meV_per_atom": 46, "magnetic_order": "none"}, "notes_on_the_results": {"notes": ["The conductivity isn't settled, since at 600 K the calculated widths of its phonons are on average 8.0% of their frequencies, and we trust this perturbation theory only up to 8%. The fitted force constants give no imaginary phonon.", "The solution itself came to 4.33 W/(m K), as a mean over directions. That and the figures below may be far off, and count as no values. In our tests, crystals that were too anharmonic mostly came out at 0.4 to 0.9 times their measured conductivities, but CuI at 4 times. The force constants were fitted to the forces in 118 randomly displaced supercells, with Born charges found by perturbation theory with r²SCAN.", "By direction, the solution came to 4.17 W/(m K) along a, 3.99 along b and 4.47 along c, and its principal values are 3.99, 4.01 and 4.98. The lowest lies along b.", "The heat capacity is 3.82 MJ/(m³ K). In displacements as large as classical thermal motion's, the cubic forces are 18% of the harmonic ones. The strongest bonds set that figure, which says little of a loosely held atom. Over all the modes, most of which carry little heat, the phonons' widths are on average 8.0% of their frequencies. Four-phonon collisions make 18% of the scattering of those that carry the heat.", "Half of the heat is carried by phonons below 143 cm⁻¹, and nine tenths below 344, in a spectrum that reaches 820. Half is carried by free paths of over 2.9 nm, in modes that hold 2.1% of the heat capacity. Half is carried by phonons that are faster than 4.3 km/s, and half by those that live longer than 0.76 ps. These medians follow whichever modes still carry the heat, so more scattering can raise them.", "By frequency, in steps of 50 cm⁻¹ from zero, the shares of the heat are 14, 24, 14, 16, 11, 7, 4, 3 and 2%, with 4% above 450. By branch, counted from the lowest at each wavevector, the first 6 carry 21, 13, 14, 6, 9 and 5%, and the other 30 together 32%.", "These are the 8 modes with the largest shares of the heat on this mesh of 729 wavevectors, each with its number of equivalent wavevectors, its frequency, speed and lifetime, and their joint share: branch 3 at q = (1/9, 0, 0), ×2, 72 cm⁻¹, 9.5 km/s, 5.4 ps, 2.5%; branch 1 at q = (1/9, 0, −1/9), ×2, 42 cm⁻¹, 4.9 km/s, 16 ps, 2.2%; branch 1 at q = (0, 1/9, 0), ×2, 42 cm⁻¹, 4.9 km/s, 14 ps, 2.1%; branch 3 at q = (0, 0, 1/9), ×2, 71 cm⁻¹, 9.4 km/s, 4.5 ps, 2.1%; branch 1 at q = (1/9, 0, 0), ×2, 35 cm⁻¹, 4.6 km/s, 18 ps, 1.9%; branch 1 at q = (0, 0, 1/9), ×2, 36 cm⁻¹, 4.6 km/s, 16 ps, 1.8%; branch 1 at q = (1/9, 1/9, 0), ×4, 48 cm⁻¹, 4.4 km/s, 9.2 ps, 1.8%; branch 3 at q = (1/9, 0, −1/9), ×2, 64 cm⁻¹, 7.6 km/s, 4.8 ps, 1.5%. The modes nearest Γ also stand for the longer waves that the mesh misses, so their shares, and those of the lowest frequencies, depend on the mesh. The four-phonon rates are sampled at random, so the lifetime and share of a mode that is scattered mostly that way can be far off.", "It would be 18% higher without four-phonon scattering, the same with one isotope of each element, and the same by relaxation times. Tunnelling between modes gives 29% of it, or 1.3 W/(m K), which is left out of the shares of the heat above. Our own correction for the longest sound waves, which phono3py's mesh samples poorly, gives 8% of the conductivity. In grains of 100 nm, whose walls scatter every phonon, it is 3.94 W/(m K), or 91% as much. Of the heat in those grains, tunnelling aside, half is carried below 159 cm⁻¹ and nine tenths below 361, and the lowest three branches carry 41%. With the bulk crystal's tunnelling, the conductivity within such a grain is 3.76 W/(m K) along a, 3.64 along b and 4.07 along c. Tunnelling isn't calculated again for the mean values without four-phonon scattering, with one isotope of each element and in grains, but is held at 1.3 W/(m K).", "By the fitted force constants, the lowest optical mode at Γ is 83 cm⁻¹, with 58% of its kinetic energy on Ti and 32% on Ge; and the lowest mode of the waves that double the cell, at q = (1/2, 1/2, 1/2), is 70 cm⁻¹, with 88% of its kinetic energy on Ti and 10% on Ge.", "At 600 K its phonons are strongly damped. Heat then also shifts their frequencies, which is left out, and can change the value by a third or more.", "A separate calculation of its harmonic spectrum, by frozen waves, found no imaginary mode at its own wavevectors."]}, "run_times": {"this_property": ["Drawing of randomly displaced supercells: 2 s on 4 vCPUs (AMD EPYC).", "r²SCAN single point, 86 runs: from 10 s (36 atoms, 24 k-points) to 30 s (60 atoms, 36 k-points) on 16 vCPUs (AMD EPYC), summing to 21 min.", "r²SCAN single point, 36 runs: from 18 s (36 atoms, 18 k-points) to 29 s (48 atoms, 12 k-points) on 4 vCPUs (AMD EPYC), summing to 14 min.", "r²SCAN DFPT permittivity and Born charges with their ground state (12 atoms, 120 k-points, further k-points of its own for the field's response): 22 s on 16 vCPUs (AMD EPYC).", "phono3py and FourPhonon, phonon Boltzmann transport with three-phonon scattering and randomly sampled four-phonon processes, after a fit of force constants to given forces (12 atoms, 729 three-phonon q-points): 7.0 min on 16 vCPUs (AMD EPYC).", "Together these used 8.4 vCPU-hours."]}}